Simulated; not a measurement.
{"formula": "Sc2AgZn6", "space_group": "P6/mmm", "property": "electric field gradients and quadrupole couplings", "method": {"name": "r²SCAN", "program": "dft", "known_error": "In our tests on 74 crystals, 83 quadrupole couplings of various elements lay typically 10% from the measured ones, and within 25% four times in five, though small ones can be far off."}, "notes": ["The gradients are for atoms at rest. Vzz is the tensor's principal value of largest size. A coupling is the size of eQVzz/h, for the isotope's tabulated quadrupole moment Q (Stone, IAEA, INDC(NDS)-0833, 2021)."], "caution": "Some of these results are doubtful; see the notes after them.", "structure": {"cell": {"a": 7.518, "c": 3.037}, "sites": [["Sc", "2c", "1/3", "2/3", 0], ["Ag", "1a", 0, 0, 0], ["Zn", "6k", 0.33, 0, 0.5]], "relaxed_in": "r²SCAN", "starting_structure": "a calculated one from the Alexandria database"}, "values": {"sites": {"Sc": {"Vzz_1e21_V_per_m2": -1.17, "asymmetry": 0.0, "Vzz_axis": "along c (towards a neighbouring Sc)", "isotope": "45Sc", "quadrupole_coupling_size_MHz": 6.25, "highest_NQR_line_MHz": 1.34}, "Ag": {"Vzz_1e21_V_per_m2": -1.3, "asymmetry": 0.0}, "Zn": {"Vzz_1e21_V_per_m2": -7.52, "asymmetry": 0.81, "isotope": "67Zn", "quadrupole_coupling_size_MHz": 22.2, "highest_NQR_line_MHz": 6.06}}}, "ground_state": {"method": "r²SCAN", "program": "dft", "energy_above_hull_meV_per_atom": 64, "magnetic_order": "none"}, "notes_on_the_results": {"notes": ["At Ag and Zn, a coarser mesh of k-points may change the gradient by up to a quarter, or by 0.04 × 10²¹ V/m² where it is small.", "Where the asymmetry is near 1, Vzz's sign and axis say little."]}, "run_times": {"this_property": ["r²SCAN single point with electric field gradients (9 atoms, 3,267 k-points): 15 s on 16 vCPUs (AMD EPYC).", "r²SCAN single point with electric field gradients (9 atoms, 1,701 k-points): 23 s on 4 vCPUs (AMD EPYC).", "Together these used 5.5 vCPU-minutes."]}}